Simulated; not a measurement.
{"formula": "Ca8CuZn2", "space_group": "C2/m", "property": "magnetic ground state among collinear orders", "method": {"name": "r²SCAN", "program": "dft", "known_error": "On metals with no moment on V to Ni or in an f shell in our tests, it told rightly whether a magnet has a net moment or is an antiferromagnet in 4 of 7, gave moments to 7 of 18 that have no magnetic order, and made weak magnets' moments several times too large. Its competing phases and elements may have used any of our builds. Put on one zero, their energies agreed within 0.13 meV per atom in nine of ten, but about one magnetic run in fifty ended in another state."}, "notes": ["The moments are spins alone, and a site's is that within a sphere whose radius is about 0.4 of its atom's shortest bond."], "caution": "Some of these results are doubtful; see the notes after them.", "structure": {"cell": {"a": 18.809, "b": 5.283, "c": 7.266, "beta": 106.65}, "sites": [["Ca", "4i", 0.0933, 0, 0.4399], ["Ca", "4i", 0.1638, 0, 0.9674], ["Ca", "4i", 0.2928, 0, 0.6832], ["Ca", "4i", 0.468, 0, 0.2053], ["Cu", "2a", 0, 0, 0], ["Zn", "4i", 0.3148, 0, 0.2837]], "relaxed_in": "r²SCAN", "starting_structure": "a calculated one from the Alexandria database"}, "values": {"magnetic_order": "antiferromagnetic", "kind_of_order_is_decided_in_this_method": true, "net_moment_μB_per_formula_unit": 0.0, "site_moments_μB": {"Zn": [0.1, -0.1]}, "list_of_orders": [{"order": "the ground state's order", "energy_meV_per_magnetic_atom": -12.6}, {"order": "parallel spins", "energy_meV_per_magnetic_atom": 0}, {"order": "no moments", "energy_meV_per_magnetic_atom": 6.9}]}, "ground_state": {"method": "r²SCAN", "program": "dft", "energy_above_hull_meV_per_atom": 53}, "notes_on_the_results": {"notes": ["By their coarse meshes of k-points, the list's energies can be several meV off.", "Spins are opposed in all of the Zn–Zn pairs at 4.91 Å and in none at 5.21 Å. The spins form (001) layers 3.0 to 3.9 Å apart, two up and two down. Only some starts reach its moments, and DFT often gives such a metal moments that the real one lacks, so this one's may not be real.", "This is the lowest state found from seven collinear starts. The list's distances and energies, per Zn, are from rougher runs with fewer k-points, on the structure relaxed from parallel spins. With the full k-points, and relaxed only where that promised a gain, this state lies 10.7 meV per Zn below parallel spins. Relaxing this order promised next to no gain, so its structure is the one to which the parallel start relaxed. Most of the moment lies outside the spheres of the atoms that count as magnetic, so these energies aren't couplings between those atoms' spins."]}}